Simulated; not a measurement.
{"formula": "TlGdSiSe4", "space_group": "P2_1", "property": "Mössbauer parameters", "of": {"nucleus": "155Gd"}, "method": {"name": "r²SCAN+rVV10", "program": "dft", "known_error": "In our tests its isomer shifts missed 17 measured ones by 0.02 mm/s on average, of a range of 0.7."}, "notes": ["The parameters are for atoms at rest. Velocities are for the γ ray of 86.5 keV. The coupling is eQVzz, for the ground level's tabulated quadrupole moment Q of +1270 mb (Stone, IAEA, INDC(NDS)-0833, 2021).", "The isomer shift is against a source in SmPd₃, from the density at the nucleus by a straight line that is fitted to the measured shifts of 17 sites. Thirteen of those sites are in closely related silicides, and none is in an oxide. In our tests on three metals, Vzz was 0.4 to 1.6 times the measured one.", "Spin–orbit coupling is left out, which can move the gradients at and beside Tl and Gd. In our tests it moved some heavy elements' by next to nothing, and Bi's in Bi₂Se₃ by over half.", "The gradients are those of the magnetic state, whose order, uneven filling of the orbitals or slight distortion can give a site a gradient or an asymmetry that the structure's symmetry forbids.", "The remaining notes are on the crystal's structure and ground state.", "The gap in r²SCAN+rVV10 is typically 20 to 30% too narrow, by our tests.", "With spin–orbit coupling a gap in r²SCAN+rVV10 is usually too narrow, so it needn't be nearer the real one than the gap without.", "r²SCAN+rVV10 can choose the wrong magnetic order, or give one to a crystal that really has none."], "caution": "The crystal's structure or ground state is in some doubt; see the notes after the results.", "values": {"sites": {"Gd": {"isomer_shift_mm_per_s": 0.57, "quadrupole_coupling_mm_per_s": -3.04, "Vzz_1e21_V_per_m2": -6.91, "asymmetry": 0.78, "Vzz_axis": "at 42° to its shortest bond (to Se)"}}}, "structure": {"cell": {"a": 6.65, "b": 6.907, "c": 8.778, "beta": 108.32}, "sites": [["Tl", "2a", 0.2524, 0, 0.065], ["Gd", "2a", 0.2334, 0.9959, 0.5537], ["Si", "2a", 0.2153, 0.4606, 0.3182], ["Se", "2a", 0.0125, 0.732, 0.2863], ["Se", "2a", 0.0325, 0.7215, 0.7305], ["Se", "2a", 0.4107, 0.4581, 0.1509], ["Se", "2a", 0.4215, 0.4078, 0.5758]], "relaxed_in": "r²SCAN+rVV10", "starting_structure": "a guess, made by putting other elements into another crystal's structure, and relaxing or resizing it with learned potentials"}, "ground_state": {"method": "r²SCAN+rVV10", "program": "dft", "energy_above_hull_meV_per_atom": 0, "magnetic_order": "antiferromagnetic", "kind_of_order_is_decided_in_this_method": false}, "notes_on_the_results": {"notes": ["No hyperfine field is given, since in our tests at Eu and Gd its contact part was 3 to 8 times the whole measured field.", "The remaining notes are on the crystal's structure and ground state.", "The magnetic order is undecided, since the lowest states are too close to rank with confidence.", "The gap depends on the order: in r²SCAN+rVV10 and on the same k-points, another state, with a net moment of 7.0 μB per formula unit, has a gap that is 0.06 eV narrower."]}, "run_times": {"this_property": ["r²SCAN+rVV10 single point with electric field gradients (14 atoms, 96 k-points, spin-polarised): 2.5 min on 16 vCPUs (Intel Xeon)."]}}